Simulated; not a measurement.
{"formula": "Ti4Mo2C3P3", "space_group": "C2/c", "property": "electric field gradients and quadrupole couplings", "method": {"name": "r²SCAN", "program": "dft", "known_error": "In our tests on 74 crystals, 83 quadrupole couplings of various elements lay typically 10% from the measured ones, and within 25% four times in five, though small ones can be far off."}, "notes": ["The gradients are for atoms at rest. Vzz is the tensor's principal value of largest size. A coupling is the size of eQVzz/h, for the isotope's tabulated quadrupole moment Q (Stone, IAEA, INDC(NDS)-0833, 2021). A site's number counts its element's sites in the structure's order."], "caution": "Some of these results are doubtful; see the notes after them.", "values": {"sites": {"Ti1": {"Vzz_1e21_V_per_m2": -0.96, "asymmetry": 0.85, "Vzz_axis": "at 65° to its shortest bond (to C)", "isotope": "49Ti", "quadrupole_coupling_size_MHz": 5.71, "highest_NQR_line_MHz": 1.13}, "Ti2": {"Vzz_1e21_V_per_m2": -0.9, "asymmetry": 0.55, "Vzz_axis": "at 58° to its shortest bond (to C)", "isotope": "49Ti", "quadrupole_coupling_size_MHz": 5.35, "highest_NQR_line_MHz": 1.11}, "Mo": {"Vzz_1e21_V_per_m2": 2.06, "asymmetry": 0.86, "isotope": "95Mo", "quadrupole_coupling_size_MHz": 1.09, "highest_NQR_line_MHz": 0.296}, "C1": {"Vzz_1e21_V_per_m2": 0.55, "asymmetry": 0.97}, "C2": {"Vzz_1e21_V_per_m2": 0.52, "asymmetry": 0.36}, "P1": {"Vzz_1e21_V_per_m2": 2.95, "asymmetry": 0.76}, "P2": {"Vzz_1e21_V_per_m2": 2.82, "asymmetry": 0.69}}}, "structure": {"cell": {"a": 9.578, "b": 5.548, "c": 11.717, "beta": 105.79}, "sites": [["Ti", "8f", 0.1171, 0.0821, 0.102], ["Ti", "8f", 0.2153, 0.0844, 0.398], ["Mo", "8f", 0.0534, 0.415, 0.9052], ["C", "4c", 0.25, 0.25, 0], ["C", "8f", 0.0856, 0.2432, 0.5], ["P", "4e", 0, 0.9149, 0.25], ["P", "8f", 0.1661, 0.4172, 0.2506]], "relaxed_in": "r²SCAN", "starting_structure": "a calculated one from the Open Quantum Materials Database"}, "ground_state": {"method": "r²SCAN", "program": "dft", "energy_above_hull_meV_per_atom": 14, "magnetic_order": "none"}, "notes_on_the_results": {"notes": ["At Mo, C1, C2, P1 and P2, a coarser mesh of k-points may change the gradient by up to a quarter, or by 0.04 × 10²¹ V/m² where it is small.", "Where the asymmetry is near 1, Vzz's sign and axis say little."]}, "run_times": {"this_property": ["r²SCAN single point with electric field gradients, 2 runs (24 atoms): 17 s (288 k-points) and 31 s (720 k-points) on 16 vCPUs (AMD EPYC)."]}}